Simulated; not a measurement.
{"formula": "C10H10N4O8U", "space_group": "P-1", "property": "electric field gradients and quadrupole couplings", "method": {"name": "r²SCAN+rVV10", "program": "dft", "known_error": "In our tests on 74 crystals, 83 quadrupole couplings of various elements lay typically 10% from the measured ones, and within 25% four times in five, though small ones can be far off."}, "notes": ["The gradients are for atoms at rest. Vzz is the tensor's principal value of largest size. A coupling is the size of eQVzz/h, for the isotope's tabulated quadrupole moment Q (Stone, IAEA, INDC(NDS)-0833, 2021). A site's number counts its element's sites in the structure's order. The gradients are calculated with harder PAW data than usual, which can change the gradients at elements other than U by about a tenth.", "Spin–orbit coupling is left out, which can move the gradients at and beside U. In our tests it moved some heavy elements' by next to nothing, and Bi's in Bi₂Se₃ by over half.", "Our tests had no ²H, and no ¹⁴N in a molecule. Where water or a CH₃, NH₃ or NH₄ group turns, a measured coupling is an average, and can be far smaller.", "The remaining notes are on the crystal's structure and ground state.", "In a crystal of molecules, the gap in r²SCAN+rVV10 was typically 35 to 45% narrower than by G₀W₀ in our tests.", "With spin–orbit coupling a gap in r²SCAN+rVV10 is usually too narrow, so it needn't be nearer the real one than the gap without."], "caution": "Some of these results are doubtful; see the notes after them.", "values": {"sites": {"U": {"Vzz_1e21_V_per_m2": 111, "asymmetry": 0.31, "Vzz_axis": "towards a neighbouring O"}, "C1": {"Vzz_1e21_V_per_m2": 4.26, "asymmetry": 0.48}, "C2": {"Vzz_1e21_V_per_m2": 3.86, "asymmetry": 0.65}, "C3": {"Vzz_1e21_V_per_m2": 4.34, "asymmetry": 0.39}, "C4": {"Vzz_1e21_V_per_m2": 3.22, "asymmetry": 0.64}, "C5": {"Vzz_1e21_V_per_m2": 4.36, "asymmetry": 0.53}, "C6": {"Vzz_1e21_V_per_m2": 3.03, "asymmetry": 0.72}, "C7": {"Vzz_1e21_V_per_m2": 4.49, "asymmetry": 0.5}, "C8": {"Vzz_1e21_V_per_m2": 4.37, "asymmetry": 0.54}, "C9": {"Vzz_1e21_V_per_m2": 4.13, "asymmetry": 0.67}, "C10": {"Vzz_1e21_V_per_m2": 4.37, "asymmetry": 0.31}, "O1": {"Vzz_1e21_V_per_m2": 10.5, "asymmetry": 0.9, "isotope": "17O", "quadrupole_coupling_size_MHz": 6.48, "highest_NQR_line_MHz": 1.74}, "O2": {"Vzz_1e21_V_per_m2": -14.6, "asymmetry": 0.11, "isotope": "17O", "quadrupole_coupling_size_MHz": 9.05, "highest_NQR_line_MHz": 2.71}, "O3": {"Vzz_1e21_V_per_m2": -0.42, "asymmetry": 0.54, "isotope": "17O", "quadrupole_coupling_size_MHz": 0.259, "highest_NQR_line_MHz": 0.074}, "O4": {"Vzz_1e21_V_per_m2": -0.28, "asymmetry": 0.98, "isotope": "17O", "quadrupole_coupling_size_MHz": 0.173, "highest_NQR_line_MHz": 0.046}, "O5": {"Vzz_1e21_V_per_m2": -9.96, "asymmetry": 0.69, "isotope": "17O", "quadrupole_coupling_size_MHz": 6.17, "highest_NQR_line_MHz": 1.72}, "O6": {"Vzz_1e21_V_per_m2": -12.5, "asymmetry": 0.86, "isotope": "17O", "quadrupole_coupling_size_MHz": 7.71, "highest_NQR_line_MHz": 2.09}, "O7": {"Vzz_1e21_V_per_m2": -12.7, "asymmetry": 0.38, "isotope": "17O", "quadrupole_coupling_size_MHz": 7.88, "highest_NQR_line_MHz": 2.3}, "O8": {"Vzz_1e21_V_per_m2": -10.7, "asymmetry": 0.92, "isotope": "17O", "quadrupole_coupling_size_MHz": 6.65, "highest_NQR_line_MHz": 1.78}, "N1": {"Vzz_1e21_V_per_m2": -7.86, "asymmetry": 0.45, "isotope": "14N", "quadrupole_coupling_size_MHz": 3.88, "highest_NQR_line_MHz": 3.35}, "N2": {"Vzz_1e21_V_per_m2": -7.95, "asymmetry": 0.48, "isotope": "14N", "quadrupole_coupling_size_MHz": 3.93, "highest_NQR_line_MHz": 3.42}, "N3": {"Vzz_1e21_V_per_m2": -11.0, "asymmetry": 0.54, "isotope": "14N", "quadrupole_coupling_size_MHz": 5.42, "highest_NQR_line_MHz": 4.8}, "N4": {"Vzz_1e21_V_per_m2": -10.1, "asymmetry": 0.53, "isotope": "14N", "quadrupole_coupling_size_MHz": 5.01, "highest_NQR_line_MHz": 4.42}, "H1": {"Vzz_1e21_V_per_m2": 2.62, "asymmetry": 0.07, "isotope": "2H", "quadrupole_coupling_size_MHz": 0.181, "highest_NQR_line_MHz": 0.139}, "H2": {"Vzz_1e21_V_per_m2": 2.71, "asymmetry": 0.06, "isotope": "2H", "quadrupole_coupling_size_MHz": 0.187, "highest_NQR_line_MHz": 0.143}, "H3": {"Vzz_1e21_V_per_m2": 2.58, "asymmetry": 0.04, "isotope": "2H", "quadrupole_coupling_size_MHz": 0.178, "highest_NQR_line_MHz": 0.136}, "H4": {"Vzz_1e21_V_per_m2": 1.74, "asymmetry": 0.24, "isotope": "2H", "quadrupole_coupling_size_MHz": 0.12, "highest_NQR_line_MHz": 0.097}, "H5": {"Vzz_1e21_V_per_m2": 2.56, "asymmetry": 0.12, "isotope": "2H", "quadrupole_coupling_size_MHz": 0.177, "highest_NQR_line_MHz": 0.138}, "H6": {"Vzz_1e21_V_per_m2": 3.8, "asymmetry": 0.1, "isotope": "2H", "quadrupole_coupling_size_MHz": 0.262, "highest_NQR_line_MHz": 0.204}, "H7": {"Vzz_1e21_V_per_m2": 2.57, "asymmetry": 0.05, "isotope": "2H", "quadrupole_coupling_size_MHz": 0.178, "highest_NQR_line_MHz": 0.136}, "H8": {"Vzz_1e21_V_per_m2": 3.22, "asymmetry": 0.12, "isotope": "2H", "quadrupole_coupling_size_MHz": 0.223, "highest_NQR_line_MHz": 0.174}, "H9": {"Vzz_1e21_V_per_m2": 2.58, "asymmetry": 0.05, "isotope": "2H", "quadrupole_coupling_size_MHz": 0.178, "highest_NQR_line_MHz": 0.136}, "H10": {"Vzz_1e21_V_per_m2": 2.64, "asymmetry": 0.06, "isotope": "2H", "quadrupole_coupling_size_MHz": 0.183, "highest_NQR_line_MHz": 0.14}}}, "structure": {"cell": {"a": 7.812, "b": 7.732, "c": 11.814, "alpha": 84.42, "beta": 75.73, "gamma": 88.34}, "sites": [["U", "2i", 0.1197, 0.1972, 0.2456], ["C", "2i", 0.0154, 0.5627, 0.3672], ["C", "2i", 0.0959, 0.8155, 0.1001], ["C", "2i", 0.1639, 0.6812, 0.031], ["C", "2i", 0.2095, 0.5685, 0.3589], ["C", "2i", 0.2843, 0.6987, 0.4043], ["C", "2i", 0.3739, 0.8652, 0.118], ["C", "2i", 0.4384, 0.7267, 0.0527], ["C", "2i", 0.4451, 0.4247, 0.6586], ["C", "2i", 0.4803, 0.4432, 0.2973], ["C", "2i", 0.4932, 0.9807, 0.158], ["O", "2i", 0.0309, 0.5599, 0.6854], ["O", "2i", 0.0853, 0.3316, 0.5793], ["O", "2i", 0.0846, 0.0943, 0.3898], ["O", "2i", 0.1495, 0.2902, 0.0982], ["O", "2i", 0.1609, 0.905, 0.7479], ["O", "2i", 0.3186, 0.0464, 0.548], ["O", "2i", 0.3455, 0.0486, 0.8668], ["O", "2i", 0.4162, 0.1064, 0.2129], ["N", "2i", 0.202, 0.9082, 0.1433], ["N", "2i", 0.307, 0.4406, 0.3056], ["N", "2i", 0.3333, 0.6353, 0.0078], ["N", "2i", 0.4578, 0.7023, 0.3949], ["H", "2i", 0.0435, 0.1519, 0.8809], ["H", "2i", 0.077, 0.6111, -0.0066], ["H", "2i", 0.2029, 0.8009, 0.4474], ["H", "2i", 0.2269, 0.9606, 0.6665], ["H", "2i", 0.2296, 0.9418, 0.8026], ["H", "2i", 0.2286, 0.1266, 0.5306], ["H", "2i", 0.3043, 0.4231, 0.6654], ["H", "2i", 0.4124, 0.121, 0.5586], ["H", "2i", 0.4229, 0.3083, 0.965], ["H", "2i", 0.4406, 0.661, 0.7444]], "relaxed_in": "r²SCAN+rVV10", "starting_structure": "a measured one from the Crystallography Open Database"}, "ground_state": {"method": "r²SCAN+rVV10", "program": "dft", "energy_above_hull_meV_per_atom": 213, "magnetic_order": "none"}, "notes_on_the_results": {"notes": ["Where the asymmetry is near 1, Vzz's sign and axis say little.", "The remaining notes are on the crystal's structure and ground state.", "Its volume ends 6% smaller than in the measured structure from which it began. The calculation leaves out thermal and zero-point expansion.", "The ground state's band edges weren't searched for again with spin–orbit coupling, so its gap with that may be too wide."]}, "run_times": {"this_property": ["r²SCAN+rVV10 single point with electric field gradients (66 atoms, 60 k-points, 800 eV cutoff): 5.1 min on 16 vCPUs (Intel Xeon)."]}}